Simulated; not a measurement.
{"formula": "CuSe", "space_group": "Cmcm", "property": "relaxed structure and formation energy", "method": {"name": "r²SCAN+rVV10", "program": "dft", "known_error": "On layered crystals in our tests, it missed measured formation enthalpies by 0.08 eV per atom and volumes by 1.9% on average. Its competing phases and elements may have used any of our builds. Put on one zero, their energies agreed within 0.13 meV per atom in nine of ten, but about one magnetic run in fifty ended in another state."}, "notes": ["The hull is built from a list of measured and predicted phases of these elements, in the same method. Most of those were relaxed by a learned potential and then loosely by DFT, which in a few left the potential's cell as it was.", "In our tests the cohesive energies of 22 transition metals missed by 0.4 eV per atom on average, and a compound carries its elements' errors in proportion.", "The states at the Fermi level are averaged over about 0.1 eV.", "A label such as Cu1 counts that element's sites, in the structure's order.", "A crystal with this formula and space group has been made, but this one began from another, predicted structure, and needn't have the same arrangement of atoms.", "The formation energy is relative to fcc Cu and trigonal Se."], "caution": "Some of these results are doubtful; see the notes after them.", "values": {"formation_energy_eV_per_atom": -0.114, "energy_above_hull_meV_per_atom": 75, "cohesive_energy_eV_per_atom": 3.53, "band_gap_eV": 0.0, "states_at_fermi_level_per_eV_per_atom": 0.42, "unenhanced_sommerfeld_coefficient_mJ_per_K2_per_mol_of_atoms": 0.99, "density_g_per_cm3": 6.04, "volume_Å3_per_atom": 19.58, "magnetic_order": "none", "dimensions_of_bonding": 3, "is_polar": false, "nearest_neighbours_Å": {"Cu–Se": 2.29}, "neighbours": {"Cu1": "3 Se (1 at 2.29 and 2 at 2.30 Å) [CuSe₃ trigonal plane]", "Cu2": "4 Se (2 at 2.37, 1 at 2.41 and 1 at 2.53 Å) and 2 Cu at 2.68 Å [CuSe₄ tetrahedron, angles 88 to 114°]", "Se1": "3 Cu (1 at 2.29 and 2 at 2.30 Å) and 2 Se at 2.78 Å", "Se2": "4 Cu (2 at 2.37, 1 at 2.41 and 1 at 2.53 Å) and 1 Se at 2.78 Å"}, "lowest_mixture_of_other_formulas": [{"formula": "Cu9Se10", "space_group": "P3m1", "share_of_atoms": 0.792, "formation_energy_eV_per_atom": -0.168, "structure_is_from": "our own calculations"}, {"formula": "Cu3Se2", "space_group": "P-42_1m", "share_of_atoms": 0.208, "formation_energy_eV_per_atom": -0.182, "structure_is_from": "the Materials Project"}], "energy_above_that_mixture_meV_per_atom": 57}, "measured": ["Measured on CuSe (P63/mmc): cohesive energy 603 kJ/mol (heats of formation).", "Measured on CuSe (P63/mmc): density 6 g/cm³.", "Measured on CuSe (klockmannite, P63/mmc): density 6.122 g/cm³ (298 K, X-ray density).", "Measured: formation enthalpy -36.8 kJ/mol (β, 298 K).", "Measured on CuSe (P63/mmc): volume 19.31 Å³/atom (diffraction)."], "structure": {"cell": {"a": 3.935, "b": 6.94, "c": 17.211}, "sites": [["Cu", "4c", 0, 0.0323, 0.25], ["Cu", "8f", 0, 0.2791, 0.5515], ["Se", "4c", 0, 0.362, 0.25], ["Se", "8f", 0, 0.3866, 0.0888]], "relaxed_in": "r²SCAN+rVV10", "before_relaxation": {"source": "a calculated one from the Alexandria database", "space_group": "Cmcm", "cell": {"a": 3.991, "b": 7.033, "c": 17.646}, "sites": [["Cu", "4c", 0, 0.0316, 0.25], ["Cu", "8f", 0, 0.2812, 0.5509], ["Se", "4c", 0, 0.3617, 0.25], ["Se", "8f", 0, 0.3844, 0.0879]]}}, "notes_on_the_results": {"notes": ["DFT reaches this structure both by itself and after a learned potential has taken the relaxation's first steps. No distortion of lower symmetry was looked for, except any that an order of spins or orbitals brings, so the crystal may be unstable against one.", "Through its 3 Se, Cu1 shares corners with 6 Cu (Cu–Se–Cu 118 to 121°). Through its 4 Se, Cu2 shares edges with 3 Cu, and corners with 6 Cu (Cu–Se–Cu 112 to 113°).", "The crystal lies 75 meV per atom above another structure of this formula, one from our own calculations in space group P-3m1. That structure has a formation energy of −0.189 eV per atom and 19.4 Å³ per atom, and is listed with 8 atoms in its primitive cell. On its own mesh of k-points, that structure's gap is zero in r²SCAN+rVV10.", "Another structure of this formula, one from the Materials Project in space group P6_3/mmc, lies 50 meV per atom below the crystal.", "No lower state came from starting with parallel spins."]}, "run_times": {"relaxation_and_ground_state": ["The learned potential PET-MAD, first guess at the structure, which DFT may not use (12 atoms): 9 s on 4 vCPUs (AMD EPYC).", "r²SCAN+rVV10 single point, 3 runs (12 atoms): from 23 s (160 k-points, light settings) to 30 s (40 k-points, spin-polarised) on 4 vCPUs (Intel Xeon), summing to 81 s.", "r²SCAN+rVV10 single point, 3 runs (12 atoms): from 7 s (160 k-points, spin-polarised, light settings) to 18 s (507 k-points) on 16 vCPUs (Intel Xeon), summing to 36 s.", "r²SCAN+rVV10 relaxation, 2 runs (12 atoms): 12 s (60 k-points, 6 steps) and 18 s (192 k-points, 8 steps) on 16 vCPUs.", "r²SCAN+rVV10 single point with band energies (12 atoms, 200 k-points, bands at 196 k-points): 34 s on 16 vCPUs (Intel Xeon).", "Together these used 33 vCPU-minutes."]}}